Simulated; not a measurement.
{"formula": "ScHf", "space_group": "Pmmn", "property": "relaxed structure and formation energy", "method": {"name": "r²SCAN", "program": "dft", "known_error": "On alloys and other crystals with few anions or none in our tests, it missed measured formation enthalpies by 0.05 eV per atom and volumes by 1.5% on average. Its competing phases and elements may have used any of our builds. Put on one zero, their energies agreed within 0.13 meV per atom in nine of ten, but about one magnetic run in fifty ended in another state."}, "notes": ["A learned potential took the relaxation's first steps, and DFT finished it. No distortion of lower symmetry was looked for, except any that an order of spins or orbitals brings, so the crystal may be unstable against one.", "The values with spin–orbit coupling rest on a further run, with no atom moved. All the others leave it out.", "The hull is built from a list of measured and predicted phases of these elements, in the same method. Most of those were relaxed by a learned potential and then loosely by DFT, which in a few left the potential's cell as it was.", "In our tests the cohesive energies of 22 transition metals missed by 0.4 eV per atom on average, and a compound carries its elements' errors in proportion.", "The states at the Fermi level are averaged over about 0.1 eV.", "The formation energy is relative to hcp Sc (ferromagnetic in r²SCAN, unlike the real metal; the moments lower that metal by about 40 meV per Sc atom) and hcp Hf."], "values": {"formation_energy_eV_per_atom": 0.019, "energy_above_hull_meV_per_atom": 23, "cohesive_energy_eV_per_atom": 5.18, "band_gap_eV": 0.0, "states_at_fermi_level_per_eV_per_atom": 1.36, "unenhanced_sommerfeld_coefficient_mJ_per_K2_per_mol_of_atoms": 3.21, "density_g_per_cm3": 7.98, "volume_Å3_per_atom": 23.24, "magnetic_order": "none", "formation_energy_with_spin_orbit_eV_per_atom": 0.016, "band_gap_with_spin_orbit_eV": 0.0, "states_at_fermi_level_with_spin_orbit_per_eV_per_atom": 1.31, "dimensions_of_bonding": 3, "is_polar": false, "nearest_neighbours_Å": {"Hf–Hf": 3.13, "Sc–Hf": 3.14}, "neighbours": {"Sc": "6 Hf (2 at 3.14, 2 at 3.21 and 2 at 3.35 Å) and 6 Sc (4 at 3.18 and 2 at 3.23 Å) [anticuboctahedron]", "Hf": "6 Hf (4 at 3.13 and 2 at 3.23 Å) and 6 Sc (2 at 3.14, 2 at 3.21 and 2 at 3.35 Å) [anticuboctahedron]"}, "lowest_mixture_of_other_formulas": [{"formula": "ScHf5", "space_group": "P-62m", "share_of_atoms": 0.6, "formation_energy_eV_per_atom": -0.006, "structure_is_from": "the Materials Project"}, {"formula": "Sc", "share_of_atoms": 0.4}], "energy_above_that_mixture_meV_per_atom": 23}, "structure": {"origin_choice": 2, "cell": {"a": 3.228, "b": 5.042, "c": 5.713}, "sites": [["Sc", "2a", 0.25, 0.25, 0.0927], ["Hf", "2b", 0.25, 0.75, 0.4207]], "relaxed_in": "r²SCAN", "before_relaxation": {"source": "a calculated one from the Alexandria database", "space_group": "Pmmn", "origin_choice": 2, "cell": {"a": 3.224, "b": 5.052, "c": 5.679}, "sites": [["Sc", "2a", 0.25, 0.25, 0.0918], ["Hf", "2b", 0.25, 0.75, 0.4223]]}}, "notes_on_the_results": {"notes": ["Another structure of this formula, one from the Materials Project in space group P-6m2, lies 16 meV per atom above the crystal.", "No lower state came from starting with parallel or opposed spins."]}, "run_times": {"relaxation_and_ground_state": ["The learned potential PET-MAD, first guess at the structure, which DFT may not use (4 atoms): 14 s on 4 vCPUs (Intel Xeon).", "r²SCAN single point, 16 runs: from 8 s (4 atoms, 320 k-points, light settings) to 27 s (8 atoms, 160 k-points, spin-polarised, light settings) on 4 vCPUs (AMD EPYC), summing to 4.6 min.", "r²SCAN relaxation (4 atoms, 400 k-points, 4 steps): 15 s on 4 vCPUs (AMD EPYC).", "r²SCAN relaxation (4 atoms, 2,304 k-points, 4 steps): 15 s on 16 vCPUs (AMD EPYC).", "r²SCAN single point with band energies (4 atoms, 450 k-points, bands at 360 k-points): 17 s on 4 vCPUs (AMD EPYC).", "r²SCAN single point with density of states (4 atoms, 1,728 k-points): 28 s on 4 vCPUs (AMD EPYC).", "r²SCAN+SOC single point with density of states (4 atoms, 1,728 k-points): 24 s on 16 vCPUs (AMD EPYC).", "Together these used 34 vCPU-minutes."]}}